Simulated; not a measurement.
{"formula": "SrCaZnSbAs", "space_group": "Cmc2_1", "property": "band gap under pressure", "method": {"name": "r²SCAN+rVV10, from cells of slightly less and more volume with the shape and atoms relaxed, at 0 K", "program": "dft", "known_error": "In our tests of r²SCAN on nine mostly stiff crystals without moments, the gap's dE/d ln V was on average 1.0 eV from the measured one and its dE/dP 7 meV per GPa, though a soft crystal's error per GPa can be many times that."}, "notes": ["The slopes leave out spin–orbit coupling, which can change them.", "The remaining notes are on the crystal's structure and ground state.", "Without spin–orbit coupling, a narrow gap in r²SCAN+rVV10 of a compound of Sb, Te, Hg or Tl can be too wide as well as too narrow.", "With spin–orbit coupling a gap in r²SCAN+rVV10 is usually too narrow, so it needn't be nearer the real one than the gap without."], "structure": {"cell": {"a": 4.376, "b": 16.015, "c": 7.867}, "sites": [["Sr", "4a", 0, 0.0389, 0], ["Ca", "4a", 0, 0.2174, 0.3626], ["Zn", "4a", 0, 0.4057, 0.1552], ["Sb", "4a", 0, 0.4266, 0.7979], ["As", "4a", 0, 0.1714, 0.7247]], "relaxed_in": "r²SCAN+rVV10", "starting_structure": "a calculated one from the Open Quantum Materials Database"}, "values": {"gap_slope_with_pressure_meV_per_GPa": 44.6, "gap_slope_with_log_volume_eV": -2.04, "least_direct_gap_slope_with_log_volume_eV": -2.04, "hydrostatic_bulk_modulus_GPa": 45.6}, "ground_state": {"method": "r²SCAN+rVV10", "program": "dft", "energy_above_hull_meV_per_atom": 73, "band_gap_eV": 0.67, "band_gap_with_spin_orbit_eV": 0.56, "magnetic_order": "none"}, "notes_on_the_results": {"notes": ["With 2% less and more volume (steps of 0.02 in ln V), and the shape and atoms relaxed, the pressure changes by +0.95 and −0.87 GPa, which is a bulk modulus of 45.6 GPa. Each 1% of volume changes a by 0.22%, b by 0.42% and c by 0.36%.", "The r²SCAN+rVV10 gap changes by +40 meV when squeezed and by −42 meV when stretched, so dE/d ln V is −2.04 eV and dE/dP is 44.6 meV per GPa.", "The gap stays direct, so the least direct gap has nearly the same slope."]}, "run_times": {"this_property": ["r²SCAN+rVV10 relaxation in a fixed cell, 6 runs (10 atoms, 160 k-points): from 19 s to 35 s (both of those: 3 steps) on 16 vCPUs (Intel Xeon), summing to 2.9 min.", "r²SCAN+rVV10 single point with band energies, 3 runs (10 atoms, 80 k-points, bands at 26 k-points): 27 s each on 4 vCPUs (Intel Xeon), summing to 81 s.", "Together these used 51 vCPU-minutes."]}}